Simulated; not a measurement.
{"material": "amorphous SiO₂/largely crystalline HfO₂ with an oxide layer of 75% Lu and 25% Ca", "family": "dipole layers between amorphous silica and largely crystalline hafnia", "design": {"dopant": "Ca", "codopant": "Lu", "share": 75}, "added_cations_1e14_per_cm2": {"Ca": 1.81, "Lu": 5.44}, "method": "Learned potentials made this structure. NEP89 quenched the two films, and PET-MAD relaxed them, and then, with every mass set to 25 u, melted the middle of the stack at 5000 K, held it at 3200 K for 4.5 ps, cooled it to 1400 K in 9 ps and then to 100 K, and relaxed it. r²SCAN at 500 eV (PAW, Γ point, dipole correction) then relaxed it for up to 12 steps, towards 0.12 eV/Å. Atoms tagged 0 stayed where the potentials put them, and those tagged 2 moved as one body. The undoped stacks' and crystalline oxides' values were calculated beforehand in the DFT code, with the same PAW files. A threshold shift is the vacuum step of a blank, which is the same stack with a layer of HfO₂, less this stack's.", "check_against_measurements": "This method missed its check: for six elements, differences between mean shifts were 0.32 V off, where 0.25 was allowed and predicting no change gives 0.44. That supports a large change's direction, and not its size. The other quantities are unchecked. No measured shift was compared for Ca. No measured shift was compared for Lu.", "limits": "There is no silicon channel, gate metal or fixed charge, and the layer was put at the interface by hand. The potentials have no explicit long-range electrostatics. PET-MAD's energies favour large dipoles more than r²SCAN's do, so it probably exaggerates differences between layers. The slab's free faces can set its gap. The melt's height is fixed by an assumed volume for each oxide, which the added thickness mostly repeats.", "note": "This is one small glass. Its step scatters from glass to glass by 0.6 to 1.2 V, depending on the layer, so only the mean of many is a prediction. A state's shares are as the DFT code divides it among the atoms, and another division would give other shares.", "zero_of_the_shifts": "The blank only adds HfO₂ to HfO₂, which should shift nothing, yet its vacuum step lies 0.26 ± 0.05 V from that of the stack with no layer, for an unknown cause. So the zero of these shifts is unsure by about that much, and those from the blank were mostly more negative than the measured ones.", "threshold_shift_of_all_cells_V": {"mean": -0.442, "standard_error": 0.078, "cells": 128, "mean_from_the_stack_with_no_layer": -0.178}, "r2SCAN": {"vacuum_step_hafnia_less_silica_eV": -0.578, "slab_gap_eV": 3.451, "highest_filled_state_shares": {"Si": 0.0, "O": 0.87, "Hf": 0.01, "Ca": 0.01, "Lu": 0.1}, "lowest_empty_state_shares": {"Si": 0.0, "O": 0.42, "Hf": 0.58, "Ca": 0.0, "Lu": 0.0}, "threshold_shift_V": -0.583, "largest_force_left_eV_per_angstrom": 0.24, "dopants": {"Ca": {"effective_coordination_number": 4.68, "oxygen_bond_angstrom": 2.32, "share_of_its_oxygens_on_Si": 0.33, "share_of_its_oxygens_on_Hf": 0.44}, "Lu": {"effective_coordination_number": 4.79, "oxygen_bond_angstrom": 2.169, "share_of_its_oxygens_on_Si": 0.52, "share_of_its_oxygens_on_Hf": 0.52}}, "Si_O_Si_bridges": 41, "oxygens_on_one_Si": 14, "O_O_bonds": 0}, "structure_from_the_learned_potentials": {"cell_angstrom": [10.5, 10.5, 29.0], "elements": "Si Si O O Si O Si O Si Si O O O O O O Si O O Si O O Si O O O O O Si O O O O Si O O Si Si O O Si O Si Si O O Si Si O O O O O O Si O O O O O O O Si O O Si O Si Si O O Si O O O O O O Hf O Hf O O O Hf O O O O O O O Hf O O Hf O O O Hf O Hf Hf Hf Hf O Hf O Hf Hf O Hf O O O O O Hf O O Hf Hf O O Hf Hf O O O O O O O O O Hf Hf O O O Hf O Hf Hf O O O Ca O O Lu Lu Lu Lu Lu O O O O Ca O O Lu", "tags": "0101000011100001110111100100111111100110000111000101011000111001111011102221111221112111112212221111212212212112212121122121211112111222112111121111111111111111111", "positions_angstrom": [[4.026, 0.804, 6.057], [8.879, 4.822, 10.24], [7.85, 9.579, 5.21], [6.489, 7.481, 9.966], [6.425, 9.243, 5.968], [7.815, 1.216, 8.424], [9.622, 6.257, 5.886], [5.628, 2.714, 8.704], [3.564, 8.633, 9.723], [1.371, 1.574, 11.16], [1.312, 5.469, 11.702], [0.784, 2.546, 5.366], [5.471, 4.987, 5.417], [0.204, 5.222, 5.185], [9.85, 6.064, 7.504], [4.421, 7.705, 8.533], [7.128, 2.398, 9.358], [2.335, 9.556, 9.12], [6.724, 6.075, 7.478], [5.736, 6.75, 8.711], [10.204, 4.356, 9.45], [3.889, 3.565, 10.461], [0.276, 4.31, 12.266], [9.876, 7.841, 5.539], [8.093, 5.905, 5.376], [4.573, 9.474, 10.626], [2.8, 4.302, 5.305], [1.184, 4.244, 7.378], [8.016, 7.857, 10.436], [7.159, 1.865, 10.881], [1.334, 6.347, 9.199], [1.906, 1.625, 9.587], [7.538, 1.922, 13.455], [4.652, 3.956, 9.036], [5.254, 5.394, 9.563], [3.598, 0.368, 7.59], [8.024, 10.09, 8.334], [1.397, 6.838, 10.783], [7.954, 8.416, 11.954], [4.524, 2.376, 5.9], [1.084, 0.961, 5.669], [5.212, 10.276, 5.584], [9.383, 9.387, 5.78], [8.532, 1.475, 14.694], [9.218, 4.618, 11.806], [2.668, 1.818, 12.173], [1.238, 4.073, 5.766], [2.177, 0.593, 8.379], [4.113, 4.438, 7.557], [6.467, 4.199, 12.156], [6.049, 7.687, 5.57], [2.958, 7.416, 10.741], [2.629, 0.649, 5.188], [8.363, 9.264, 9.671], [6.674, 2.606, 12.287], [6.734, 9.429, 7.57], [9.28, 9.691, 7.385], [1.032, 0.646, 7.256], [7.773, 3.893, 9.478], [0.55, 2.911, 11.487], [0.707, 6.638, 16.084], [10.432, 10.447, 5.087], [4.257, 4.004, 6.0], [5.153, 1.984, 12.4], [8.709, 6.439, 10.065], [9.962, 7.653, 15.761], [0.673, 0.255, 11.638], [0.467, 5.274, 8.398], [3.871, 2.878, 12.015], [0.34, 7.896, 11.303], [3.485, 6.327, 15.635], [6.55, 6.152, 5.883], [5.413, 9.81, 23.101], [7.879, 8.391, 21.758], [2.864, 9.934, 23.214], [1.311, 6.452, 19.378], [8.874, 4.472, 17.806], [0.098, 1.209, 21.184], [2.448, 2.95, 17.8], [10.387, 9.962, 23.257], [9.715, 1.387, 22.904], [10.127, 8.361, 14.365], [0.124, 8.223, 21.157], [9.322, 9.88, 19.173], [9.482, 4.725, 22.771], [6.644, 6.397, 19.552], [7.759, 0.414, 15.697], [6.295, 3.16, 19.037], [6.32, 1.084, 17.572], [0.119, 4.845, 21.131], [2.975, 6.591, 23.142], [7.903, 4.539, 21.587], [5.05, 1.433, 19.201], [0.479, 3.05, 23.051], [8.348, 6.417, 23.232], [6.635, 9.995, 21.531], [4.117, 6.795, 18.639], [3.843, 1.473, 17.503], [5.282, 5.0, 21.124], [2.481, 6.35, 17.309], [5.443, 1.335, 21.295], [5.226, 8.479, 18.841], [4.118, 8.274, 22.652], [1.808, 3.046, 21.525], [7.895, 10.215, 17.715], [2.631, 8.3, 21.238], [1.52, 9.997, 21.608], [5.359, 9.949, 14.062], [4.17, 1.087, 22.905], [10.447, 1.133, 19.065], [1.309, 10.04, 19.51], [9.54, 8.066, 22.809], [0.288, 6.477, 23.113], [5.343, 8.315, 20.988], [2.709, 4.839, 21.297], [6.975, 8.32, 17.654], [5.696, 1.778, 23.913], [5.109, 4.869, 19.047], [6.623, 10.154, 19.517], [8.566, 2.997, 23.613], [6.844, 6.366, 21.714], [10.408, 4.931, 19.079], [7.954, 0.907, 22.183], [0.911, 3.013, 19.483], [4.238, 4.974, 22.806], [7.742, 6.422, 17.763], [6.363, 5.028, 17.283], [4.546, 9.198, 16.988], [8.769, 1.649, 18.128], [3.394, 3.051, 22.975], [1.205, 1.226, 17.503], [5.772, 2.871, 15.73], [9.674, 8.679, 17.028], [5.467, 6.803, 23.088], [2.648, 1.182, 21.383], [1.602, 6.501, 21.544], [7.246, 3.015, 17.18], [4.019, 10.103, 19.27], [5.926, 4.33, 23.593], [3.713, 3.022, 19.534], [2.753, 10.155, 17.527], [1.858, 8.327, 17.644], [0.184, 8.329, 18.883], [6.756, 2.844, 22.673], [5.043, 7.312, 12.955], [0.358, 4.147, 13.851], [3.697, 4.573, 17.537], [1.496, 1.45, 14.51], [9.85, 0.801, 14.085], [8.749, 6.494, 15.886], [4.174, 4.289, 15.322], [4.912, 5.636, 11.846], [5.816, 9.106, 12.278], [10.107, 4.662, 15.739], [9.943, 9.329, 12.573], [1.091, 4.604, 17.451], [2.554, 3.056, 15.719], [2.852, 10.432, 15.51], [9.336, 6.721, 19.019], [3.929, 8.383, 14.818], [3.803, 4.165, 13.01], [8.748, 2.87, 15.595], [5.168, 0.721, 15.704]]}, "structure_after_r2SCAN": {"cell_angstrom": [10.5, 10.5, 29.0], "elements": "Si Si O O Si O Si O Si Si O O O O O O Si O O Si O O Si O O O O O Si O O O O Si O O Si Si O O Si O Si Si O O Si Si O O O O O O Si O O O O O O O Si O O Si O Si Si O O Si O O O O O O Hf O Hf O O O Hf O O O O O O O Hf O O Hf O O O Hf O Hf Hf Hf Hf O Hf O Hf Hf O Hf O O O O O Hf O O Hf Hf O O Hf Hf O O O O O O O O O Hf Hf O O O Hf O Hf Hf O O O Ca O O Lu Lu Lu Lu Lu O O O O Ca O O Lu", "tags": "0101000011100001110111100100111111100110000111000101011000111001111011102221111221112111112212221111212212212112212121122121211112111222112111121111111111111111111", "positions_angstrom": [[4.026, 0.804, 6.057], [8.857, 4.812, 10.246], [7.85, 9.579, 5.21], [6.453, 7.506, 9.92], [6.425, 9.243, 5.968], [7.815, 1.216, 8.424], [9.622, 6.257, 5.886], [5.628, 2.714, 8.704], [3.542, 8.616, 9.691], [1.347, 1.575, 11.07], [1.332, 5.37, 11.638], [0.784, 2.546, 5.366], [5.471, 4.987, 5.417], [0.204, 5.222, 5.185], [9.85, 6.064, 7.504], [4.385, 7.68, 8.491], [7.105, 2.371, 9.346], [2.314, 9.544, 9.093], [6.724, 6.075, 7.478], [5.713, 6.75, 8.682], [10.18, 4.38, 9.44], [3.842, 3.585, 10.399], [0.277, 4.211, 12.165], [9.876, 7.841, 5.539], [8.093, 5.905, 5.376], [4.56, 9.476, 10.558], [2.8, 4.302, 5.305], [1.184, 4.244, 7.378], [7.978, 7.839, 10.402], [7.031, 1.75, 10.822], [1.405, 6.304, 9.16], [1.957, 1.669, 9.538], [7.387, 1.633, 13.291], [4.651, 3.954, 9.018], [5.281, 5.384, 9.536], [3.598, 0.368, 7.59], [8.024, 10.09, 8.334], [1.433, 6.764, 10.746], [7.927, 8.381, 11.916], [4.524, 2.376, 5.9], [1.084, 0.961, 5.669], [5.212, 10.276, 5.584], [9.383, 9.387, 5.78], [8.459, 1.23, 14.458], [9.226, 4.655, 11.815], [2.537, 1.977, 12.159], [1.238, 4.073, 5.766], [2.177, 0.593, 8.379], [4.113, 4.438, 7.557], [6.493, 4.091, 12.119], [6.049, 7.687, 5.57], [2.972, 7.394, 10.727], [2.629, 0.649, 5.188], [8.366, 9.254, 9.664], [6.566, 2.489, 12.226], [6.734, 9.429, 7.57], [9.28, 9.691, 7.385], [1.032, 0.646, 7.256], [7.772, 3.843, 9.517], [0.369, 2.826, 11.307], [0.348, 6.416, 15.854], [10.432, 10.447, 5.087], [4.257, 4.004, 6.0], [5.01, 1.98, 12.353], [8.632, 6.409, 10.034], [9.644, 7.451, 15.458], [0.786, 0.18, 11.49], [0.467, 5.274, 8.398], [3.792, 2.958, 11.956], [0.339, 7.802, 11.205], [3.194, 6.236, 15.347], [6.55, 6.152, 5.883], [5.095, 9.579, 22.736], [7.561, 8.16, 21.393], [2.546, 9.703, 22.849], [0.995, 6.182, 19.004], [8.55, 4.294, 17.425], [-0.224, 1.006, 20.816], [2.243, 2.734, 17.476], [10.068, 9.731, 22.892], [9.397, 1.156, 22.539], [9.981, 8.214, 14.134], [-0.198, 7.98, 20.788], [9.022, 9.687, 18.821], [9.164, 4.494, 22.406], [6.355, 6.145, 19.194], [7.875, 0.094, 15.445], [6.014, 2.939, 18.645], [6.019, 0.846, 17.081], [-0.216, 4.614, 20.75], [2.657, 6.36, 22.777], [7.585, 4.308, 21.222], [4.835, 1.164, 18.831], [0.161, 2.819, 22.686], [8.03, 6.186, 22.867], [6.317, 9.764, 21.166], [3.782, 6.554, 18.394], [3.535, 1.176, 17.277], [4.983, 4.751, 20.773], [2.163, 6.174, 16.985], [5.125, 1.104, 20.93], [4.882, 8.241, 18.502], [3.8, 8.043, 22.287], [1.49, 2.815, 21.16], [7.6, 9.968, 17.347], [2.313, 8.07, 20.873], [1.202, 9.766, 21.243], [5.097, 9.967, 13.926], [3.852, 0.856, 22.54], [10.156, 0.943, 18.695], [0.994, 9.845, 19.144], [9.222, 7.835, 22.444], [-0.03, 6.246, 22.748], [5.045, 8.069, 20.641], [2.39, 4.608, 20.932], [6.625, 8.108, 17.315], [5.378, 1.547, 23.548], [4.804, 4.654, 18.721], [6.294, 9.982, 19.157], [8.248, 2.766, 23.248], [6.526, 6.135, 21.349], [10.129, 4.69, 18.696], [7.636, 0.676, 21.818], [0.659, 2.803, 19.129], [3.92, 4.744, 22.441], [7.42, 6.234, 17.399], [5.994, 4.887, 16.885], [4.087, 8.832, 16.729], [8.434, 1.464, 17.87], [3.076, 2.82, 22.61], [0.905, 1.072, 17.116], [5.722, 2.785, 15.35], [9.29, 8.413, 16.744], [5.149, 6.572, 22.723], [2.33, 0.952, 21.018], [1.284, 6.27, 21.178], [7.038, 2.794, 16.871], [3.712, 9.864, 18.983], [5.608, 4.099, 23.228], [3.462, 2.814, 19.174], [2.421, 9.902, 17.246], [1.476, 8.108, 17.346], [-0.176, 8.103, 18.558], [6.437, 2.613, 22.308], [5.124, 7.317, 12.882], [0.426, 3.876, 13.728], [3.372, 4.422, 17.238], [1.292, 1.418, 14.305], [9.757, 0.657, 13.723], [8.407, 6.315, 15.479], [4.199, 4.305, 15.176], [5.031, 5.648, 11.793], [5.806, 9.16, 12.225], [9.785, 4.5, 15.405], [9.928, 9.304, 12.404], [0.801, 4.289, 17.024], [2.837, 2.687, 15.384], [2.522, 10.255, 15.223], [9.023, 6.474, 18.663], [3.722, 8.292, 14.554], [3.821, 4.268, 12.912], [8.639, 2.618, 15.331], [4.579, 0.914, 15.316]]}, "run_times": ["melt and quench of 2 cells with the learned potential PET-MAD, 64 runs (163 atoms): 2,431 to 6,362 s each on 4 vCPUs (AMD EPYC, Intel Xeon).", "r²SCAN relaxation, 128 runs (163 atoms): 152 to 1,458 s each on 16 vCPUs (AMD EPYC, Intel Xeon).", "HSE06 single point, 4 runs (163 atoms): 861 to 1,273 s each on 16 vCPUs (AMD EPYC, Intel Xeon)."]}